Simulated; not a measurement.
{"series": "Guests making the same hops into vacancies of amorphous Ir₄₅Ta₅₅, in which only the guest changes", "guest": "Y", "host": "amorphous Ir₄₅Ta₅₅", "what": "One Y atom on a site of Ir or Ta, hopping into a vacancy of that site's element beside it. A real glass needn't diffuse by vacancies, which can close up, above all when it's warm.", "method": "Plane-wave PAW DFT in our DFT code, in neutral cells at the host's own lattice, with a Gaussian smearing of 0.1 eV and no vibrational terms. r²SCAN relaxed the atoms to about 0.025 eV/Å, and ran climbing-image elastic bands to 0.06, at the one k-point (¼, ¼, ¼) and without the program's default test that a top has only one unstable direction. Its energies are single points with a search for lower electronic states, on a shifted 2×2×2 mesh, with a smooth cutoff centred on 570 eV, and are extrapolated to no smearing. PBEsol and RPBE have the same structures, scaled to the host's volume in that functional, with no relaxation or search of their own, so a very low barrier can come out negative. They start from r²SCAN's state, or for a foreign guest from V to Ni afresh, with a moment on it.", "search": "The learned potential PET-MAD-S 1.6 tried 24 random vacancies, each with up to three of its nearest like atoms. 20 stayed open at both ends of a hop with a barrier, and each took its easiest such hop. r²SCAN ran 12 of them for the host's own atom, and these are among those that it confirmed. So they aren't a fair sample of all its sites, and probably favour that atom over a guest. A guest starts from that atom's band. The potential also relaxed three bowed paths for it, and r²SCAN ran the lowest that went another way, if that was about as low. Other neighbours' hops, and the vacancy's way back round the guest, weren't tried.", "definitions": "The substitution energy is that of exchanging a host atom for the guest, with both elements as reservoirs. It and the binding count from any lower state to which the host relaxed once its atom was put back (host_settled_by_eV). A vacancy's formation energy is against its own element too. The binding is positive where the guest makes the vacancy cheaper to form. The barrier is the path's top over its start. The activation over the host's own atom is the guest's barrier, less that atom's on the same hop and less the binding. An element's reference is its crystal, relaxed in each functional: hexagonal close-packed Y (μB an atom: 0.7 in r²SCAN, though the real metal is no magnet); face-centred cubic Ir; body-centred cubic Ta. A rate is (kT/h) exp(−barrier/kT), with that prefactor assumed, for a guest that is already at the start. It ignores the hop back, and so is no rate of diffusion. Neighbours lie within 0.45 Å of the sum of the two covalent radii. Charges and volumes are Bader's, and are null where the program warned of unstable basins at or beside the guest, and for Be, whose charges proved erratic. Moments are Hirshfeld's, and in a host that is otherwise no magnet a small one on the cell alone may be an artefact. atoms_near lists those within 3.6 Å of the guest, by their x, y and z from it in Å. band is at the one k-point, and gives each image's distance of the guest from its start in Å, and its energy in eV. Of the other bands, an unfinished one was usually stopped as too high, so its top is no saddle, and one to no well ends under 0.05 eV below its top. band's_warnings are the program's own codes. estimated_change_at_a_relaxed_volume_eV comes from the pressures and the bulk modulus, and isn't included in any value.", "lab_check": "This missed its check. In 14 cases in glasses of metals alone, changes between guests in the main method's mean activation over the host's own atom were set against those in measured activation energies of diffusion (Hahn et al., 1987; Dörner and Mehrer, 1991; Sharma et al., 1994; Faupel et al., 2003). They were off by a mean of 0.28 eV, or 99% of their measured size, and 3 of the 6 over 0.3 eV had the right sign. No barrier, binding, substitution energy or vacancy's energy was checked by itself.", "known_errors": "Sites differ, and one guest's barriers in one host scatter by a median 60% of their mean. A missed path leaves a barrier too high. Twice as many bowed paths from another seed moved 48 barriers by a mean of 0.000 eV (0.0% of their mean size). Going from the one k-point to the mesh moved 1309 barriers of voids and vacancies by a mean of 0.05 eV (5% of their mean size), and a 3×3×3 mesh then moved 16 voids' barriers by a mean of 0.02 eV (1% of their mean size). VASP's r²SCAN, on the same structures, differed from 23 barriers by a mean of 0.005 eV (0.5% of their mean size). The test of a top's order left 13 voids' barriers unchanged, 12 of them in metallic glasses. Three more, in trial cells of nitrides, gave no comparison, as the repeat found a lower start. No larger cell was tried.", "the_host": {"cells": "3 periodic cells with no surface, chosen from four or five for a low energy and no strong Bragg peak, though so small a cell can be partly ordered or demixed. Learned potentials quenched them from the melt (NEP89, under 1 GPa, at about 40 and 100 K/ps; PET-MAD-S 1.6 at about 70 K/ps). The learned PET-MAD-S 1.6 annealed each briefly and kept whichever of 630 or more local disturbances, swaps of unlike atoms among them, lowered it, and r²SCAN relaxed it to about zero stress. Such a glass can still settle further, and a deposited film can be more porous, less pure or crystalline.", "atoms_in_a_cell": {"Ir": 45, "Ta": 55}, "in_r²SCAN_without_spin": {"density_g_cm3": 18.39, "one_cell's_rough_bulk_modulus_GPa": 260, "states_at_the_Fermi_level_per_eV_and_atom": 0.63, "mean_Bader_charges_e": {"Ir": -1.43, "Ta": 1.17}}}, "over_the_hops": {"on_Ir_sites": {"substitution_energy_eV": {"count": 2, "mean": {"r²SCAN": 2.51, "PBEsol": 2.21, "RPBE": 2.29}, "r²SCAN's_range": [2.11, 2.9], "r²SCAN's_standard_error": 0.4, "methods'_agreement_beyond_0.05_eV": {"on_each_member's_sign": {"agree": 2, "disagree": 0}, "on_each_pair's_order": {"agree": 1, "disagree": 0}}}, "binding_to_the_vacancy_eV": null, "barrier_eV": null, "activation_over_the_host's_own_atom_eV": null}, "on_Ta_sites": {"substitution_energy_eV": {"count": 2, "mean": {"r²SCAN": 1.89, "PBEsol": 1.71, "RPBE": 1.77}, "r²SCAN's_range": [1.59, 2.18], "r²SCAN's_standard_error": 0.29, "methods'_agreement_beyond_0.05_eV": {"on_each_member's_sign": {"agree": 2, "disagree": 0}, "on_each_pair's_order": {"agree": 1, "disagree": 0}}}, "binding_to_the_vacancy_eV": null, "barrier_eV": null, "activation_over_the_host's_own_atom_eV": null}}, "hops": [{"hop": 1, "cell": 1, "between_sites_of": "Ta", "no_barrier": "From both sites the guest relaxed to within 1 Å of one place, so it makes no hop between them.", "no_binding": "The guest's places with and without the vacancy are 1.9 Å apart, so the difference between two sites would count as binding.", "doubts": ["At the start, the guest lies over 1 Å from its place in the hop of the host's own atom."], "substitution_energy_eV": {"r²SCAN": 1.59, "PBEsol": 1.51, "RPBE": 1.51}, "barrier_of_the_host's_own_atom_eV": {"r²SCAN": 0.3, "PBEsol": 0.21, "RPBE": 0.27}, "vacancy's_formation_energy_with_no_guest_eV": {"r²SCAN": 1.76, "PBEsol": 1.9, "RPBE": 1.63}, "in_r²SCAN": {"with_no_vacancy": {"distance_from_the_site_Å": 0.2, "neighbours": {"Ir": {"count": 6, "shortest_Å": 2.64, "mean_Å": 2.85}, "Ta": {"count": 7, "shortest_Å": 2.81, "mean_Å": 3.18}}, "charge_e": 1.43, "volume_Å³": 12.9, "moment_μB": 0.0}, "at_the_start": {"neighbours": {"Ir": {"count": 9, "shortest_Å": 2.65, "mean_Å": 3.12}, "Ta": {"count": 5, "shortest_Å": 2.95, "mean_Å": 3.29}}, "charge_e": 1.68, "volume_Å³": 14.0, "moment_μB": 0.0, "atoms_near": "Ir 1.72 2.01 -0.02; Ta -0.73 -2.78 -0.67; Ir -0.86 2.75 0.72; Ir 1.75 -2.30 0.72; Ir -0.09 2.28 -1.95; Ir -2.76 -1.22 0.13; Ir -1.21 -1.17 -2.63; Ir -2.78 1.37 -0.79; Ta -1.13 -2.13 2.18; Ta 3.22 0.08 0.74; Ta -2.37 0.48 2.30; Ir 1.45 -2.21 -2.37; Ir 2.93 0.38 -2.04"}}}, {"hop": 2, "cell": 1, "between_sites_of": "Ta", "no_barrier": "From both sites the guest relaxed to within 1 Å of one place, so it makes no hop between them.", "no_binding": "The guest's places with and without the vacancy are 2.0 Å apart, so the difference between two sites would count as binding.", "doubts": ["At the start, the guest lies over 1 Å from its place in the hop of the host's own atom."], "substitution_energy_eV": {"r²SCAN": 2.18, "PBEsol": 1.92, "RPBE": 2.03}, "barrier_of_the_host's_own_atom_eV": {"r²SCAN": 0.8, "PBEsol": 0.68, "RPBE": 0.75}, "vacancy's_formation_energy_with_no_guest_eV": {"r²SCAN": 2.48, "PBEsol": 2.58, "RPBE": 2.29}, "in_r²SCAN": {"with_no_vacancy": {"distance_from_the_site_Å": 0.3, "neighbours": {"Ir": {"count": 4, "shortest_Å": 2.75, "mean_Å": 2.85}, "Ta": {"count": 10, "shortest_Å": 2.82, "mean_Å": 3.19}}, "charge_e": 1.33, "volume_Å³": 13.1, "moment_μB": 0.0}, "at_the_start": {"neighbours": {"Ir": {"count": 7, "shortest_Å": 2.82, "mean_Å": 3.11}, "Ta": {"count": 8, "shortest_Å": 3.07, "mean_Å": 3.31}}, "charge_e": 1.64, "volume_Å³": 14.2, "moment_μB": 0.0, "atoms_near": "Ir 1.91 -2.08 0.03; Ir 0.18 0.81 2.74; Ir 0.06 1.42 -2.65; Ta 2.70 0.31 1.43; Ta -2.51 0.62 -1.71; Ir 2.57 1.39 -1.15; Ir -0.92 -1.16 -2.79; Ta -2.24 1.78 1.35; Ir -0.67 -3.01 1.07; Ta -1.81 -1.14 2.51; Ta 2.20 -0.90 -2.35; Ta -2.47 -2.20 -0.58; Ta 0.20 -3.12 -1.62; Ir 1.21 -1.93 2.71"}}}, {"hop": 3, "cell": 2, "between_sites_of": "Ir", "no_barrier": "From both sites the guest relaxed to within 1 Å of one place, so it makes no hop between them.", "no_binding": "The guest's places with and without the vacancy are 1.4 Å apart, so the difference between two sites might count as binding.", "doubts": ["At the start, the guest lies over 1 Å from its place in the hop of the host's own atom."], "substitution_energy_eV": {"r²SCAN": 2.9, "PBEsol": 2.55, "RPBE": 2.65}, "barrier_of_the_host's_own_atom_eV": {"r²SCAN": 1.31, "PBEsol": 1.44, "RPBE": 1.19}, "vacancy's_formation_energy_with_no_guest_eV": {"r²SCAN": 3.1, "PBEsol": 3.02, "RPBE": 2.92}, "in_r²SCAN": {"with_no_vacancy": {"distance_from_the_site_Å": 0.2, "neighbours": {"Ir": {"count": 6, "shortest_Å": 2.64, "mean_Å": 2.82}, "Ta": {"count": 8, "shortest_Å": 2.83, "mean_Å": 3.15}}, "charge_e": 1.39, "volume_Å³": 12.4, "moment_μB": 0.0}, "at_the_start": {"neighbours": {"Ir": {"count": 6, "shortest_Å": 2.88, "mean_Å": 3.24}, "Ta": {"count": 10, "shortest_Å": 2.87, "mean_Å": 3.33}}, "charge_e": 1.45, "volume_Å³": 14.8, "moment_μB": 0.0, "atoms_near": "Ta 0.59 2.57 -1.15; Ir 0.67 2.35 1.52; Ta -2.06 -0.94 -1.84; Ta 2.18 -0.71 1.81; Ta 0.29 -2.89 0.57; Ir -2.38 -1.56 1.29; Ir -1.70 1.57 -2.29; Ta -3.11 0.79 0.77; Ir 2.39 1.07 -2.06; Ir -1.68 2.96 0.25; Ir -0.42 -1.67 2.98; Ta 0.32 -0.06 -3.51"}}}, {"hop": 4, "cell": 3, "between_sites_of": "Ir", "no_barrier": "From both sites the guest relaxed to within 1 Å of one place, so it makes no hop between them.", "no_binding": "The guest's places with and without the vacancy are 1.3 Å apart, so the difference between two sites might count as binding.", "doubts": ["At the start, the guest lies over 1 Å from its place in the hop of the host's own atom."], "substitution_energy_eV": {"r²SCAN": 2.11, "PBEsol": 1.88, "RPBE": 1.93}, "barrier_of_the_host's_own_atom_eV": {"r²SCAN": 0.81, "PBEsol": 0.84, "RPBE": 0.77}, "vacancy's_formation_energy_with_no_guest_eV": {"r²SCAN": 2.31, "PBEsol": 2.32, "RPBE": 2.15}, "in_r²SCAN": {"with_no_vacancy": {"distance_from_the_site_Å": 0.3, "neighbours": {"Ir": {"count": 4, "shortest_Å": 2.69, "mean_Å": 2.88}, "Ta": {"count": 10, "shortest_Å": 2.97, "mean_Å": 3.3}}, "charge_e": 1.47, "volume_Å³": 13.6, "moment_μB": 0.0}, "at_the_start": {"neighbours": {"Ir": {"count": 4, "shortest_Å": 2.6, "mean_Å": 3.01}, "Ta": {"count": 10, "shortest_Å": 2.86, "mean_Å": 3.31}}, "charge_e": 1.46, "volume_Å³": 14.4, "moment_μB": 0.0, "atoms_near": "Ir -1.82 -0.18 -1.84; Ta -1.33 -2.14 1.35; Ta 2.86 0.14 0.30; Ta -0.10 2.03 -2.18; Ir -0.85 0.29 2.89; Ta 1.25 1.75 2.16; Ir 1.56 2.79 -0.21; Ta 1.45 -1.47 2.47; Ir 2.26 0.85 -2.14; Ta -0.77 -2.74 -2.03; Ta 1.13 -3.34 0.07"}}}], "run_times": ["r²SCAN relaxations and elastic bands in our DFT code, for a hop into a vacancy, 3 runs (99 atoms): 33 to 50 s each on one H200.", "searches for lower electronic states, and single points in r²SCAN, PBEsol and RPBE, in our DFT code, 6 runs (99 to 100 atoms): 58 to 162 s each on one H200.", "a search for paths on the learned potential PET-MAD-S 1.6, 4 runs (99 atoms): 35 to 84 s each on 4 vCPUs (AMD EPYC, Intel Xeon).", "r²SCAN relaxations and elastic bands in our DFT code, for a hop into a vacancy, 5 runs (99 atoms): 22 to 50 s each on one H100.", "searches for lower electronic states, and single points in r²SCAN, PBEsol and RPBE, in our DFT code, 9 runs (99 to 100 atoms): 58 to 80 s each on one H100.", "r²SCAN relaxations in our DFT code, of a guest on the host's site, 4 runs (100 atoms): 422 to 738 s each on 8 vCPUs (AMD EPYC 9755).", "r²SCAN relaxation of an element's crystal in our DFT code, 3 runs (1 to 2 atoms): 9 to 60 s each on 8 vCPUs (AMD EPYC, AMD EPYC 9755).", "PBEsol relaxation of an element's crystal in our DFT code, 3 runs (1 to 2 atoms): 7 to 17 s each on 8 vCPUs (AMD EPYC, AMD EPYC 9755).", "RPBE relaxation of an element's crystal in our DFT code, 3 runs (1 to 2 atoms): 7 to 20 s each on 8 vCPUs (AMD EPYC, AMD EPYC 9755)."]}